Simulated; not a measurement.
{"formula": "Na3InCr2O6", "space_group": "C2/m", "property": "relaxed structure and formation energy", "method": {"name": "r²SCAN+U (U = 1 eV on Cr)", "program": "dft", "known_error": "On oxides and halides with a U in our tests, it missed measured formation enthalpies by 0.03 eV per atom and volumes by 1% on average. Its competing phases and elements may have used any of our builds. Put on one zero, their energies agreed within 0.13 meV per atom in nine of ten, but about one magnetic run in fifty ended in another state."}, "notes": ["A learned potential took the relaxation's first steps, and DFT finished it. No distortion of lower symmetry was looked for, except any that an order of spins or orbitals brings, so the crystal may be unstable against one.", "The hull is built from a list of measured and predicted phases of these elements, in the same method. Most of those were relaxed by a learned potential and then loosely by DFT, which in a few left the potential's cell as it was.", "The energies of the metals with a U, and of O₂, F₂ and Cl₂, each have a shift that is fitted to measured formation enthalpies.", "A label such as Na1 counts that element's sites, in the structure's order.", "The formation energy is relative to bcc Na, tetragonal In, Cr's fitted energy and O₂'s fitted energy.", "Our list of phases has no other structure of this formula, so none was compared.", "In our tests on oxides, the gap in r²SCAN with a U missed measured ones by 0.5 eV on average, and was about as often too wide as too narrow.", "r²SCAN+U can choose the wrong magnetic order, or give one to a crystal that really has none."], "caution": "Some of these results are doubtful; see the notes after them.", "values": {"formation_energy_eV_per_atom": -2.135, "energy_above_hull_meV_per_atom": 32, "band_gap_eV": 3.19, "gap_is_direct": false, "least_direct_gap_eV": 3.32, "density_g_per_cm3": 4.85, "volume_Å3_per_atom": 10.95, "magnetic_order": "ferromagnetic", "kind_of_order_is_decided_in_this_method": false, "net_moment_μB_per_formula_unit": 6.0, "dimensions_of_bonding": 3, "is_polar": false, "nearest_neighbours_Å": {"Cr–O": 2.04, "In–O": 2.17, "Na–O": 2.3}, "neighbours": {"Na1": "6 O (2 at 2.30 and 4 at 2.42 Å) [NaO₆ octahedron, angles 78 to 102°]", "Na2": "6 O (2 at 2.30, 2 at 2.42 and 2 at 2.43 Å) [NaO₆ octahedron, angles 78 to 103°]", "In": "6 O at 2.17 Å [InO₆ octahedron, angles 83 to 97°]", "Cr": "6 O at 2.04 Å [CrO₆ octahedron, angles 82 to 94°]", "O1": "2 Cr at 2.04 Å, 1 In at 2.17 Å and 3 Na (1 at 2.30 and 2 at 2.42 Å)", "O2": "2 Cr at 2.04 Å, 1 In at 2.17 Å and 3 Na (1 at 2.30, 1 at 2.42 and 1 at 2.43 Å)"}, "shortest_distances_of_other_pairs_Å": {"Na–Na": 3.07, "Cr–Cr": 3.08, "In–Cr": 3.08, "Na–Cr": 3.2, "Na–In": 3.21}, "lowest_mixture_of_other_formulas": [{"formula": "NaCrO2", "space_group": "R-3m", "share_of_atoms": 0.667, "formation_energy_eV_per_atom": -2.273, "structure_is_from": "the Materials Project"}, {"formula": "NaInO2", "space_group": "R-3m", "share_of_atoms": 0.333, "formation_energy_eV_per_atom": -1.954, "structure_is_from": "the Materials Project"}], "energy_above_that_mixture_meV_per_atom": 32}, "structure": {"cell": {"a": 5.328, "b": 9.229, "c": 5.632, "beta": 108.43}, "sites": [["Na", "2a", 0, 0, 0], ["Na", "4g", 0, 0.3325, 0], ["In", "2d", 0, 0.5, 0.5], ["Cr", "4h", 0, 0.1668, 0.5], ["O", "4i", 0.2153, 0, 0.704], ["O", "8j", 0.2439, 0.3237, 0.7023]], "relaxed_in": "r²SCAN+U (U = 1 eV on Cr)", "before_relaxation": {"source": "a calculated one from the Alexandria database", "space_group": "C2/m", "cell": {"a": 5.415, "b": 9.381, "c": 5.728, "beta": 108.41}, "sites": [["Na", "2a", 0, 0, 0], ["Na", "4g", 0, 0.3323, 0], ["In", "2d", 0, 0.5, 0.5], ["Cr", "4h", 0, 0.1667, 0.5], ["O", "4i", 0.2158, 0, 0.7039], ["O", "8j", 0.2436, 0.324, 0.7021]]}}, "notes_on_the_results": {"notes": ["Through its 6 O, each Na shares edges with 6 Na, 2 In and 4 Cr, and corners with 2 In and 4 Cr. Through its 6 O, In shares edges with 6 Na and 6 Cr, and corners with 6 Na. Through its 6 O, Cr shares edges with 6 Na, 3 In and 3 Cr, and corners with 6 Na.", "The magnetic order is undecided, since the lowest states are too close to rank with confidence.", "The gap depends on the order: in r²SCAN+U and on the same k-points, another state, with opposed spins and no net moment, has a gap that is 0.17 eV wider.", "Occupations of the d shells' natural orbitals, out of 1 for each spin, with U = 1 eV on Cr: Cr, majority 0.99 × 3, 0.31 × 2 and minority 0.23 × 2, 0.08 × 3.", "The band gap is indirect, from the zone-boundary point k = (0, 1, 0) to a point near k = (0.25, 1, 0.31). Both edges of the gap belong to the majority spin. The least direct gap within one spin lies at a point near k = (0.19, 0.88, 0.33). Here k is in the reciprocal axes of the conventional cell."]}, "run_times": {"relaxation_and_ground_state": ["The learned potential PET-OMat, first guess at the structure, which DFT may not use (12 atoms): 8 s on 4 vCPUs (AMD EPYC).", "r²SCAN+U single point, 13 runs: from 8 s (12 atoms, 45 k-points, light settings) to 22 s (24 atoms, 32 k-points, spin-polarised, light settings) on 4 vCPUs (Intel Xeon), summing to 3.6 min.", "r²SCAN+U single point, 9 runs (spin-polarised): from 7 s (24 atoms, 24 k-points, light settings) to 31 s (48 atoms, 96 k-points) on 16 vCPUs (Intel Xeon), summing to 2.4 min.", "r²SCAN+U relaxation, 2 runs (spin-polarised): 11 s (12 atoms, 84 k-points, 6 steps) and 72 s (48 atoms, 96 k-points, 4 steps) on 16 vCPUs (Intel Xeon).", "r²SCAN+U single point with band energies, 3 runs (12 atoms, 384 k-points, spin-polarised): from 15 s (bands at 32 k-points) to 18 s (bands at 34 k-points) on 16 vCPUs (Intel Xeon), summing to 51 s.", "Together these used 88 vCPU-minutes."]}}